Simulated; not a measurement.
{"formula": "BaMgF4", "space_group": "Cmc2_1", "property": "point defect", "of": {"defect": "interstitial H"}, "method": {"name": "DD-RSH-CAM supercell at one k-point, with the atoms held where r²SCAN left them after a search in PBEsol, and corrected for its size", "program": "VASP 6.6.1, with our DFT code for the band gap and the permittivities, and pydefect 0.10.1 for the correction", "known_error": "Hydrogen's levels were 0.13 eV from measured ones on average in eight semiconductors, though in wide gaps it came out deep where a shallow state is also seen."}, "notes": ["Charges from +1 to −1 were calculated, in a supercell of 48 atoms whose images lie 9.5 Å apart. There, at one mean-value k-point, away from Γ, VASP relaxed eleven defect structures with PBEsol, and then, with r²SCAN, the best at each charge that the defect held. A relaxation stops, often at its first step in the second functional, once it is predicted to gain under 4 meV more in the first or 8 meV in the second, and that gain is counted. One that runs out of steps may have up to 50 meV left. The size correction (after Kumagai and Oba) uses a static permittivity of 8.0 to 15.4 by axis.", "Only its likeliest places were calculated, so a lower one may have been missed. Only the nearest neighbours are listed, so longer bonds may be left out.", "In our tests on seven alkali halides, DD-RSH-CAM's gap was within 0.45 eV of the measured one in five, and 0.8 and 1.3 eV too wide in the two fluorides. So this gap may be too wide, and levels may lie nearer one edge or both than is given.", "The remaining notes are on the crystal's structure and ground state.", "The gap of a halide in r²SCAN is typically 25 to 35% too narrow, by our tests."], "caution": "Some of these results are doubtful; see the notes after them.", "structure": {"cell": {"a": 4.124, "b": 14.477, "c": 5.819}, "sites": [["Ba", "4a", 0, 0.148, 0], ["Mg", "4a", 0, 0.4141, 0.0366], ["F", "4a", 0, 0.079, 0.5453], ["F", "4a", 0, 0.3039, 0.2337], ["F", "4a", 0, 0.333, 0.772], ["F", "4a", 0, 0.4753, 0.3462]], "relaxed_in": "r²SCAN", "starting_structure": "a measured one from the Crystallography Open Database"}, "values": {"host_band_gap_eV": 13.22, "stable_charges": [1, -1], "transition_levels": [{"charges": "+1/-1", "above_valence_band_eV": 9.28, "below_conduction_band_eV": 3.95}]}, "ground_state": {"method": "r²SCAN", "program": "our DFT code", "energy_above_hull_meV_per_atom": 4, "magnetic_order": "none"}, "notes_on_the_results": {"notes": ["VASP then ran DD-RSH-CAM on three of the defect's structures and on the perfect cell, with the atoms held. Those are the states that were stable in r²SCAN or might become so, and the hybrid hasn't tested any other charge. The valence-band top is the perfect cell's highest level, moved by r²SCAN's step from its k-point to the true top, and the gap of 13.2 eV is DD-RSH-CAM's by our DFT code. DD-RSH-CAM's share of exact exchange falls from 100% at short range to 45% at long range, which is the inverse of the crystal's electronic permittivity, and is half way between at 0.3 Å.", "As the Fermi level rises through the gap, the defect's charge goes from +1 to −1. (+1/−1) lies 9.28 eV above the valence-band top and 3.95 eV below the conduction-band bottom. It takes more than one electron at once (negative U), and there the charge 0 lies 0.64 eV higher.", "Counting from the valence-band top, the study from r²SCAN's energies, in HSE06's gap of 9.3 eV, has (+1/−1) at 6.44 eV. That puts (+1/−1) 2.87 eV below HSE06's conduction-band bottom.", "At a charge of +1, it has 2 F at 1.10 to 1.18 Å. At a charge of −1, it has 1 Mg at 2.00 Å, 2 F at 2.35 to 2.43 Å and 2 Ba at 2.62 to 2.75 Å, and one F atom has moved 0.7 Å away from it.", "At a charge of +1, DD-RSH-CAM leaves a force of 1.0 eV/Å, net of any in the perfect cell, on an atom, so that state might gain up to some tenths of an eV by relaxing."]}, "run_times": {"this_property": ["Our DFT code, r²SCAN DFPT permittivity and Born charges with their ground state (12 atoms, 48 k-points, further k-points of its own for the field's response): 16 s on 4 vCPUs (Intel Xeon 6975P-C).", "Our DFT code, RPA@r²SCAN dielectric matrix at one q-point with its ground state (12 atoms, 6 k-points, 725 empty bands, 150 eV screening cutoff): 21 s on 16 vCPUs (AMD EPYC).", "Our DFT code, DD-RSH-CAM single point (12 atoms, 36 k-points): 37 s on 16 vCPUs (AMD EPYC).", "Our DFT code, DD-RSH-CAM's screened stand-in single point with band energies (12 atoms, 36 k-points, bands at 3 k-points): 48 s on 16 vCPUs (AMD EPYC).", "Our DFT code, r²SCAN single point (12 atoms, 48 k-points): 9 s on 4 vCPUs (AMD EPYC).", "Our DFT code, HSE06 single point with band energies (12 atoms, 36 k-points, bands at 3 k-points): 46 s on 16 vCPUs (AMD EPYC).", "Our DFT code, r²SCAN single point with band energies (12 atoms, 135 k-points, bands at 4 k-points): 18 s on 4 vCPUs (AMD EPYC).", "Our DFT code, r²SCAN DFPT Γ-point phonons, permittivity and Born charges with their ground state (12 atoms, 48 k-points, further k-points of its own for the field's response): 18 s on 16 vCPUs (AMD EPYC).", "pydefect, finite-size charge corrections, 13 runs: 2 to 3 s each on 4 vCPUs, summing to 30 s.", "Its runs, timed or not, include those on the perfect crystal, and the semilocal search for the defect's structures."]}}